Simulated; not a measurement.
{"formula": "YAu6In", "space_group": "C2/m", "property": "optical response and colour of a metal", "method": {"name": "r²SCAN", "program": "dft", "known_error": "In our tests on 21 metals, its reflectance near 633 nm missed the measured one by 4 percentage points in the median, but by 19 to 28 in copper, TiN and AuAl₂, and in an earlier test by 38 in VN."}, "notes": ["The spectrum is that of independent particles, without local fields or spin–orbit coupling. The free electrons' damping isn't calculated, but taken as 0.1 eV. The transitions between bands are smeared by 0.1 eV, and their lifetimes, which would smooth peaks and dips, are left out.", "A reflectance is a flat surface's at normal incidence, and the colour is that of its mirror reflection in daylight. They and ε are means over polarisations. The film is free-standing and has that mean ε, and the sunlight is AM1.5G. The sphere is far smaller than the wavelength, and a value for a range is a mean over photon energy.", "r²SCAN puts the filled d bands of Au too high, so any transitions from them begin too low, in a true metal by some tenths of an eV.", "The lowest plasmon is taken as the first energy at which ε₁ rises through zero with an ε₂ under 2, or under 5 if that zero is sharp. The strongest peak of energy loss can lie far higher. Over 8 eV ε₁ often grazes zero, so the plasmon can be many eV wide, and another zero could have counted. Its energy hasn't been tested against measurement."], "values": {"unscreened_plasma_energy_of_free_electrons_eV": 5.17, "least_unscreened_plasma_energy_over_polarisations_eV": 4.47, "polarisation_of_plasmon_and_onset": "in the direction in which the crystal conducts best", "lowest_plasmon_eV": 11.05, "interband_onset_eV": null, "reflectance_percent": {"450 nm": 60, "550 nm": 68, "633 nm": 72, "650 nm": 73}, "permittivity_at_633_nm": {"ε1": -15, "ε2": 17}, "interband_ε2": {"0.5 eV": 71, "0.75 eV": 58, "1 eV": 53, "1.25 eV": 45, "1.5 eV": 36, "2 eV": 16, "3 eV": 7.9, "5 eV": 5.6}, "plasmonic_quality_−ε1/ε2_at_633_nm": 0.89, "colour_CIELAB": {"L*": 86, "a*": 0, "b*": 8, "C*": 8}, "sunlight_absorbed_by_an_opaque_piece_percent": 30, "daylight_through_a_10_nm_film_percent": 27, "width_of_hyperbolic_range_eV": 0.0, "absorption_of_a_small_sphere_in_water_um2_per_um3": {"400 to 700 nm": 21, "700 to 1350 nm": 3.1}, "mean_interband_ε2_from_800_to_2500_nm": 51}, "structure": {"cell": {"a": 9.369, "b": 4.406, "c": 8.225, "beta": 115.84}, "sites": [["Y", "2a", 0, 0, 0], ["Au", "4i", 0.2457, 0, 0.3815], ["Au", "4i", 0.2578, 0, 0.8691], ["Au", "4i", 0.4872, 0, 0.2486], ["In", "2c", 0, 0, 0.5]], "relaxed_in": "r²SCAN", "starting_structure": "a calculated one from the Alexandria database"}, "ground_state": {"method": "r²SCAN", "program": "dft", "energy_above_hull_meV_per_atom": 29, "magnetic_order": "none"}, "notes_on_the_results": {"notes": ["The free electrons' plasma energy is 5.17 eV (5.5 along b, 5.4 at 16° from a and 4.5 at 41° from c). The plasmon is given for light polarised in the direction in which the crystal conducts best. That polarisation's ε₁ first rises through zero at 5.45 eV, but with an ε₂ of 5.5 that is too damped to count as a plasmon. The lowest zero that is sharp, or has little loss, is the plasmon at 11.05 eV.", "For light polarised in the direction in which the crystal conducts best, the ε₂ of the transitions between bands is already over 1 at 0.3 eV, the lowest energy that is looked at, so no onset is given. A clear window, in which it stays under 1 just above the plasmon, is looked for only where the plasmon lies under 5 eV.", "At 633 nm, depending on the polarisation, the reflectance runs from 70 to 74%, a contrast of 3 points by the unrounded values.", "The absorption of a small sphere of it in water has no strong, clear peak between 0.5 and 5 eV, but rises to 74 μm² per μm³ by 5 eV. The sphere's plasmon needs ε₁ near −3.5 and a small ε₂.", "From 5.46 eV to 6.13 eV, ε₁ is negative for one polarisation and positive for another, and that is the widest of several such stretches. But to count as hyperbolic it has to be larger in size than ε₂ in both, and no such range is 0.05 eV wide. Within that stretch it comes nearest at 5.96 eV, where ε is −0.62 + 5.1i at 20° from c and 0.18 + 5.6i along b."]}, "run_times": {"this_property": ["r²SCAN single point with independent-particle optics (8 atoms, 400 k-points, 200-point k-mesh for the optics, 120 bands, k·p interpolation between the k-points): 2.4 min on 4 vCPUs (AMD EPYC)."]}}